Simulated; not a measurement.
{"formula": "MgIn3Sn", "space_group": "P2_1/c", "property": "Bader charges", "method": {"name": "r²SCAN, with Bader's analysis of the density", "program": "our DFT code", "known_error": "In our tests on over 100 crystals, our DFT code's and VASP's mean charges of an element differed by 0.01 e in the median, and by about 0.3 e at most, in perchlorates, where our DFT code's match a calculation with all the electrons."}, "notes": ["Sites are numbered by element in the order of the structure's list, and are given only where an element's atoms differ by 0.05 e or more.", "A Bader charge is not an oxidation state: in a salt it's usually smaller, and in an alloy it also counts how the atoms share the space.", "Our own script averages the atoms' charges, and gives any maximum of the density on a bond between two like atoms of a non-metal or metalloid to those atoms.", "Electrons between the atoms, as in an electride, count as an atom's unless the density has a maximum there.", "The values leave out spin–orbit coupling.", "The remaining notes are on the crystal's structure and ground state.", "r²SCAN puts grey tin, the reference for Sn, about 0.1 eV per atom too far below white tin, the metal (against the real difference in Mehl et al., arXiv:2010.07168). So a metal's formation energy can be about 0.1 eV too high for each Sn atom, as our fit to measured intermetallics also finds, with a wide scatter. That changes its energy above the hull only where elemental Sn is a competing phase."], "caution": "The crystal's structure or ground state is in some doubt; see the notes after the results.", "structure": {"cell": {"a": 7.348, "b": 8.809, "c": 10.713, "beta": 132.28}, "sites": [["Mg", "4e", 0.265, 0.1431, 0.1946], ["In", "4e", 0.0457, 0.1453, 0.8185], ["In", "4e", 0.2242, 0.5481, 0.185], ["In", "4e", 0.4741, 0.1441, 0.5694], ["Sn", "4e", 0.2808, 0.6594, 0.5344]], "relaxed_in": "r²SCAN", "starting_structure": "a calculated one from the Alexandria database"}, "values": {"mean_charges_e": {"Mg": 1.47, "In": -0.23, "Sn": -0.77}, "charges_of_unlike_sites_e": {"In1": -0.22, "In2": -0.09, "In3": -0.39}, "mean_basin_volumes_Å3": {"Mg": 8.1, "In": 28.7, "Sn": 34.1}}, "ground_state": {"method": "r²SCAN", "program": "our DFT code", "energy_above_hull_meV_per_atom": 78, "magnetic_order": "none"}, "notes_on_the_results": {"notes": ["The remaining notes are on the crystal's structure and ground state.", "The crystal's relaxation moved far from the starting structure."]}, "run_times": {"this_property": ["Our DFT code, r²SCAN single point with Bader charges (20 atoms, 168 k-points): 40 s on 16 vCPUs (Intel Xeon)."]}}